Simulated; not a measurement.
{"formula": "Y2ZrRu", "space_group": "Imm2", "property": "orbital make-up of the electronic states", "method": {"name": "r²SCAN, with Löwdin's projections of the states", "program": "our DFT code", "known_error": "In our tests on 61 crystals, our DFT code and VASP agreed within 0.05 eV on a centre and 1 point on a share nine times in ten, but another choice of orbitals often changes a share by 10 to 60% of itself, and typically moves a centre by 0.1 eV, or by 0.3 for an early metal's d and 0.7 for a metal's p."}, "notes": ["Our DFT code projects the states on free atoms' orbitals, made orthogonal by Löwdin's method, and our own script averages over energy, so counts and shares are approximate.", "A shell's centre is the mean energy of the middle 80% of its filled states, over all its element's atoms, and its marks are the means around their 10% and 90% points. Its count includes its share of the bonds, so a formally empty shell has one too.", "Energies are from the Fermi level, and states are counted down to −12 eV, or −17 for Y 4d and Zr 4d. A shell may have gaps between its marks, so its centre is a mean and needn't be a level. Weight in a distant band can pull a mark far out, and the centre too.", "Densities of states are of both spins, and are converged to about 5%, except beside narrow peaks and in dips. Those at the Fermi level are averaged over about 0.1 eV, so beside a steep edge they take in its tail.", "The rest of the states lies in shells that aren't named, such as most elements' outer s, or in no orbital, as between the atoms. Most metals' empty p shells aren't projected on, so their neighbours' counts and shares take in part of that weight.", "The d shell of Y is wide enough to take in part of the neighbours' states, so its weight in the filled states and at the Fermi level can be too high."], "structure": {"cell": {"a": 3.506, "b": 5.241, "c": 10.519}, "sites": [["Y", "2a", 0, 0, 0], ["Y", "2b", 0, 0.5, 0.2035], ["Zr", "2a", 0, 0, 0.4002], ["Ru", "2b", 0, 0.5, 0.7185]], "relaxed_in": "r²SCAN", "starting_structure": "a calculated one from the Alexandria database"}, "values": {"filled_shells": {"Y 4d": {"electrons_per_atom": 2.1, "centre_eV": -1.53, "lower_mark_eV": -3.0, "upper_mark_eV": -0.3}, "Zr 4d": {"electrons_per_atom": 3.0, "centre_eV": -1.66, "lower_mark_eV": -3.0, "upper_mark_eV": -0.3}, "Ru 4d": {"electrons_per_atom": 7.4, "centre_eV": -2.2, "lower_mark_eV": -3.1, "upper_mark_eV": -1.2}}, "states_at_the_fermi_level_per_eV_per_atom": 0.83, "mean_states_per_eV_per_atom_in_ranges_from_the_fermi_level": {"−1.5 to 0 eV": 0.91, "−0.3 to 0 eV": 0.84, "0 to 0.3 eV": 0.68, "0 to 1.5 eV": 1.01}, "shares_at_the_fermi_level_percent": {"Y 4d": 49, "Zr 4d": 28, "Ru 4d": 9, "the rest": 14}, "states_at_the_fermi_level_per_eV_per_atom_of_its_element": {"Y 4d": 0.8, "Zr 4d": 0.93, "Ru 4d": 0.31}}, "ground_state": {"method": "r²SCAN", "program": "our DFT code", "energy_above_hull_meV_per_atom": 116, "magnetic_order": "none"}, "notes_on_the_results": {"notes": ["Within 1.5 eV of the Fermi level the density of states, per eV and atom and averaged over about 0.1 eV, is highest (1.69) at +1.10 eV. Within 1.5 eV of the Fermi level it is lowest (0.61) at +0.25 eV."]}, "run_times": {"this_property": ["Our DFT code, r²SCAN single point with density of states (4 atoms, 11×11×11 k-mesh, 20×20×20 k-mesh for the density of states): 37 s on 16 vCPUs (AMD EPYC)."]}}